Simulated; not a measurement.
{"formula": "BN", "space_group": "F-43m", "property": "point defect", "of": {"defect": "Si on B's site"}, "method": {"name": "HSE06 supercell at one k-point, with the atoms relaxed from where r²SCAN left them after a search in PBEsol, and corrected for its size, with r²SCAN's changes of energy in a larger supercell of 280 atoms", "program": "VASP 6.6.1, with our DFT code for the band gap and the permittivities, and pydefect 0.10.1 for the correction", "known_error": "Twenty donors' levels were 0.13 eV from measured ones on average, but the eight deeper than 0.1 eV were 0.3 off and the worst 1.2; those tests had no larger supercell and no relaxation in the hybrid."}, "notes": ["Charges from +1 to −1 were calculated, in a supercell of 128 atoms whose images lie 10.2 Å apart. There, at one mean-value k-point, away from Γ, VASP relaxed seven defect structures with PBEsol, and then, with r²SCAN, the best at each charge that the defect held. A relaxation stops, often at its first step in the second functional, once it is predicted to gain under 4 meV more in the first or 8 meV in the second, and that gain is counted. One that runs out of steps may have up to 50 meV left. The size correction (after Kumagai and Oba) uses a static permittivity of 6.9.", "Only the nearest neighbours are listed, so longer bonds may be left out.", "The remaining notes are on the crystal's structure and ground state.", "The measured crystal that matches it was made under high pressure, and may be only metastable at normal pressure.", "A real form can lie above another if it is made at high pressure or temperature. DFT can also misrank two forms, as r²SCAN puts rutile above anatase, and hcp Co above bcc.", "The gap in r²SCAN is typically 20 to 30% too narrow, by our tests."], "caution": "Some of these results are doubtful; see the notes after them.", "structure": {"cell": {"a": 3.61}, "sites": [["B", "4a", 0, 0, 0], ["N", "4c", 0.25, 0.25, 0.25]], "relaxed_in": "r²SCAN", "starting_structure": "a measured one from the Crystallography Open Database"}, "values": {"host_band_gap_eV": 5.8, "stable_charges": [1, 0], "further_charges_may_be_stable": true, "transition_levels": [{"charges": "+1/0", "above_valence_band_eV": null, "below_conduction_band_eV": null}]}, "ground_state": {"method": "r²SCAN", "program": "our DFT code", "energy_above_hull_meV_per_atom": 59, "magnetic_order": "none"}, "notes_on_the_results": {"notes": ["VASP then relaxed the perfect cell and three of the defect's structures in HSE06, on the same lattice. The perfect cell's atoms hardly moved. The valence-band top is the perfect cell's highest level, moved by r²SCAN's step from its k-point to the true top, and the gap of 5.8 eV is HSE06's by our DFT code.", "With r²SCAN, VASP also relaxed the states that are stable or nearly so in a larger supercell, of 280 atoms whose images lie 13.0 Å apart, and corrected them likewise. That changed their energies by −0.04 eV at +1. HSE06 wasn't run in that cell, and its energies at those charges are given the same changes.", "As the Fermi level rises through the gap, the defect's charge goes from +1 to 0. (+1/0) isn't settled: at a charge of 0, the search for a trapped electron found only one that has at most a quarter of its orbital on any one atom, and whose depth this method can't give. It isn't known whether the defect can turn negative.", "Counting from the valence-band top, the study from r²SCAN's energies, in the same gap, has (+1/0) not settled.", "At a charge of +1, it has 4 N at 1.68 Å, where B had 4 N at 1.56 Å.", "The defect's own relaxation in HSE06 gained 0.02 eV at +1, 0.02 eV at 0 and 0.03 eV at −1.", "These further numbers aren't settled. By HSE06's own states, at +1, 0 and −1, (+1/0) lies 0.12 eV inside the conduction band. The energy of an electron in a wide orbital depends on the cell. At its one k-point, the perfect crystal's lowest empty level lies 0.79 eV above the conduction-band bottom, and the electron gains up to 0.17 eV by exchange with itself.", "HSE06 often makes so wide a gap too narrow, by a few tenths of an eV or, in the widest, by over 2 eV, so levels may lie further from one edge or both than is given, and one just inside the true gap may be missed.", "The remaining notes are on the crystal's structure and ground state.", "The crystal lies 59 meV per atom above another structure of this formula, a measured one (COD 9008997) in space group P6_3/mmc, whose strongest bonds, judged by their lengths, form layers."]}, "run_times": {"this_property": ["Our DFT code, r²SCAN single point (2 atoms, 9×9×9 k-mesh): 5 s on 4 vCPUs (AMD EPYC).", "Our DFT code, HSE06 single point with band energies (2 atoms, 432 k-points, bands at 1 k-point): 8 s on 16 vCPUs (AMD EPYC).", "Our DFT code, r²SCAN single point with band energies (2 atoms, 11×11×11 k-mesh, bands at 4 k-points): 2 s on 4 vCPUs (Intel Xeon 6975P-C).", "Our DFT code, r²SCAN DFPT Γ-point phonons, permittivity and Born charges with their ground state (2 atoms, 9×9×9 k-mesh, 9×9×9 k-mesh for the density and further k-points of its own for the field's response): 5 s on 4 vCPUs (Intel Xeon 6975P-C).", "pydefect, finite-size charge corrections, 13 runs: 2 to 4 s each on 4 vCPUs, summing to 32 s.", "Its runs, timed or not, include those on the perfect crystal, and the semilocal search for the defect's structures."]}}